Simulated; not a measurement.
{"formula": "C11H12Cl2N2S2", "space_group": "Fdd2", "property": "electric field gradients and quadrupole couplings", "method": {"name": "r²SCAN+rVV10", "program": "dft", "known_error": "In our tests on 74 crystals, 83 quadrupole couplings of various elements lay typically 10% from the measured ones, and within 25% four times in five, though small ones can be far off."}, "notes": ["The gradients are for atoms at rest. Vzz is the tensor's principal value of largest size. A coupling is the size of eQVzz/h, for the isotope's tabulated quadrupole moment Q (Stone, IAEA, INDC(NDS)-0833, 2021). A site's number counts its element's sites in the structure's order.", "Our tests had no ²H, and no ¹⁴N in a molecule. Where water or a CH₃, NH₃ or NH₄ group turns, a measured coupling is an average, and can be far smaller.", "The remaining notes are on the crystal's structure and ground state.", "In a crystal of molecules, the gap in r²SCAN+rVV10 was typically 35 to 45% narrower than by G₀W₀ in our tests."], "caution": "Some of these results are doubtful; see the notes after them.", "structure": {"cell": {"a": 17.205, "b": 18.915, "c": 7.837}, "sites": [["C", "8a", 0, 0, 0], ["C", "16b", 0.0193, 0.1494, 0.8444], ["C", "16b", 0.0253, 0.2181, 0.7881], ["C", "16b", 0.0821, 0.1031, 0.8195], ["C", "16b", 0.099, 0.4474, 0.9331], ["C", "16b", 0.1009, 0.379, 0.9883], ["H", "16b", 0.0113, 0.4542, 0.5812], ["H", "16b", 0.0205, 0.2429, 0.3033], ["H", "16b", 0.0345, 0.3665, 0.4057], ["H", "16b", 0.0497, 0.4698, 0.8676], ["H", "16b", 0.0499, 0.3467, 0.9674], ["H", "16b", 0.0975, 0.2921, 0.6651], ["N", "16b", 0.0901, 0.2405, 0.7084], ["S", "16b", 0.0877, 0.0153, 0.8799], ["Cl", "16b", 0.0839, 0.1203, 0.3031]], "relaxed_in": "r²SCAN+rVV10", "starting_structure": "a measured one from the Crystallography Open Database"}, "values": {"sites": {"C1": {"Vzz_1e21_V_per_m2": -2.96, "asymmetry": 0.94}, "C2": {"Vzz_1e21_V_per_m2": 2.54, "asymmetry": 0.5}, "C3": {"Vzz_1e21_V_per_m2": -3.49, "asymmetry": 0.75}, "C4": {"Vzz_1e21_V_per_m2": 3.14, "asymmetry": 0.82}, "C5": {"Vzz_1e21_V_per_m2": -3.32, "asymmetry": 0.83}, "C6": {"Vzz_1e21_V_per_m2": 2.5, "asymmetry": 0.31}, "H1": {"Vzz_1e21_V_per_m2": 2.61, "asymmetry": 0.02, "isotope": "2H", "quadrupole_coupling_size_MHz": 0.181, "highest_NQR_line_MHz": 0.136}, "H2": {"Vzz_1e21_V_per_m2": 2.58, "asymmetry": 0.07, "isotope": "2H", "quadrupole_coupling_size_MHz": 0.178, "highest_NQR_line_MHz": 0.137}, "H3": {"Vzz_1e21_V_per_m2": 2.65, "asymmetry": 0.09, "isotope": "2H", "quadrupole_coupling_size_MHz": 0.183, "highest_NQR_line_MHz": 0.142}, "H4": {"Vzz_1e21_V_per_m2": 2.9, "asymmetry": 0.04, "isotope": "2H", "quadrupole_coupling_size_MHz": 0.2, "highest_NQR_line_MHz": 0.152}, "H5": {"Vzz_1e21_V_per_m2": 2.81, "asymmetry": 0.05, "isotope": "2H", "quadrupole_coupling_size_MHz": 0.194, "highest_NQR_line_MHz": 0.148}, "H6": {"Vzz_1e21_V_per_m2": 2.49, "asymmetry": 0.14, "isotope": "2H", "quadrupole_coupling_size_MHz": 0.172, "highest_NQR_line_MHz": 0.135}, "N": {"Vzz_1e21_V_per_m2": 2.29, "asymmetry": 0.5, "isotope": "14N", "quadrupole_coupling_size_MHz": 1.13, "highest_NQR_line_MHz": 0.989}, "S": {"Vzz_1e21_V_per_m2": -20.6, "asymmetry": 0.9, "isotope": "33S", "quadrupole_coupling_size_MHz": 34.6, "highest_NQR_line_MHz": 19.5}, "Cl": {"Vzz_1e21_V_per_m2": 2.62, "asymmetry": 0.47, "Vzz_axis": "at 13° to the line to its nearest atom, an H", "isotope": "35Cl", "quadrupole_coupling_size_MHz": 5.17, "highest_NQR_line_MHz": 2.68}}}, "ground_state": {"method": "r²SCAN+rVV10", "program": "dft", "energy_above_hull_meV_per_atom": 206, "magnetic_order": "none"}, "notes_on_the_results": {"notes": ["By Löwdin's projections, Cl's p orbital along the axis of Vzz holds 1.87 electrons, and the two across it 1.93 each on average. These counts move charge from anions to cations, so they compare only between sites with like neighbours, and to about 0.03 electron. In our tests an imbalance of under 0.2 electron followed the gradient poorly.", "Where the asymmetry is near 1, Vzz's sign and axis say little."]}, "run_times": {"this_property": ["r²SCAN+rVV10 single point with electric field gradients (58 atoms, 60 k-points): 24 s on 16 vCPUs (AMD EPYC).", "r²SCAN+rVV10 single point (58 atoms, 60 k-points): 25 s on 16 vCPUs (AMD EPYC).", "Together these used 13 vCPU-minutes."]}}